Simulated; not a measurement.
{"formula": "Cu2ZnSiS4", "space_group": "Pc", "property": "point defect", "of": {"defect": "Zn vacancy"}, "method": {"name": "r²SCAN supercell at one k-point, searched from several starting structures in PBEsol, corrected for its size, and set against HSE06's band edges", "program": "VASP 6.6.1, with our DFT code for the band edges and the permittivity, and pydefect 0.10.1 for the correction", "known_error": "This sort of defect wasn't checked systematically, but donors' levels deeper than 0.1 eV were 0.4 eV from measured ones on average, and anion vacancies' 0.6 eV; formation energies were 0.5 eV off for Schottky and Frenkel pairs, nearly all in halides, and a like calculation of neutral oxygen vacancies was 0.8 eV off."}, "notes": ["Charges from +2 to −2 were calculated, in a supercell of 64 atoms whose images lie 11.5 Å apart. There, at one mean-value k-point, away from Γ, VASP relaxed 22 defect structures with PBEsol, and then, with r²SCAN, the best at each charge that the defect held. A relaxation stops, often at its first step in the second functional, once it is predicted to gain under 4 meV more in the first or 8 meV in the second, and that gain is counted. One that runs out of steps may have up to 50 meV left. The size correction (after Kumagai and Oba) uses a static permittivity of 8.5 to 9.0 by axis.", "At a charge of 0 or above, the vacancy's holes can bond the anions around it in many ways. So further starting structures brought those anions together, or moved one towards the empty site. The most promising new structures, if any, were also relaxed in r²SCAN, and count where it finds them clearly lower. A still lower one isn't ruled out.", "The remaining notes are on the crystal's structure and ground state.", "r²SCAN puts Cu's and Ag's filled d levels too high, so such a compound's gap is typically 0.6 to 1.1 eV too narrow, and can close."], "caution": "Some of these results are doubtful; see the notes after them.", "values": {"host_band_gap_eV": 3.05, "stable_charges": [0, -1, -2], "further_charges_may_be_stable": true, "transition_levels": [{"charges": "0/-1", "above_valence_band_eV": null, "below_conduction_band_eV": null}, {"charges": "-1/-2", "above_valence_band_eV": 0.49, "below_conduction_band_eV": 2.57}], "formation_energy_with_fermi_level_at_valence_band_top_eV": {"+2": 3.05, "0": null, "-1": 2.54, "-2": 3.02}, "formation_energy_with_fermi_level_in_mid_gap_eV": -0.03, "growth_for_these_energies": {"favours_the_defect": "most", "chemical_potentials_from_elements_at_0_K_eV": {"Zn": -1.52}, "in_equilibrium_with": ["solid SiS₂ from the Materials Project", "solid ZnS from the Materials Project", "solid Cu₃SiS₄ from Alexandria"]}, "opposite_growth": {"chemical_potentials_from_elements_at_0_K_eV": {"Zn": -0.9}, "in_equilibrium_with": ["solid Cu₄Si from our own calculations", "solid SiS₂ from the Materials Project", "solid ZnS from the Materials Project"], "adds_to_formation_energy_eV": 0.63}, "unpaired_electrons": {"-1": 1, "-2": 0}}, "structure": {"cell": {"a": 6.112, "b": 6.368, "c": 9.575, "beta": 129.64}, "sites": [["Cu", "2a", 0, 0.1542, 0], ["Cu", "2a", 0.2458, 0.329, 0.7508], ["Zn", "2a", 0.747, 0.3254, 0.2467], ["Si", "2a", 0.5033, 0.1732, 0.499], ["S", "2a", 0.1566, 0.175, 0.5034], ["S", "2a", 0.3762, 0.3297, 0.2586], ["S", "2a", 0.6209, 0.1424, 0.9947], ["S", "2a", 0.8625, 0.3263, 0.7397]], "relaxed_in": "r²SCAN", "starting_structure": "a calculated one from the Materials Project"}, "ground_state": {"method": "r²SCAN", "program": "our DFT code", "energy_above_hull_meV_per_atom": 0, "magnetic_order": "none"}, "notes_on_the_results": {"notes": ["Aligned by the mean electrostatic potential, HSE06's valence-band top lies 0.75 eV below r²SCAN's, and its conduction-band bottom 0.15 eV above r²SCAN's, whose gap is 2.15 eV with the supercell's settings. Unless it is said below, a deep level stays put while those edges move, so its depth changes by that edge's shift.", "The level (0/−1) isn't given: a further hole may well be held like the one before it, but this method can't show how deeply. It isn't known whether the defect can turn positive. At a charge of −1 the hole has a wide orbital made of the band's own states, so that hole's energy is counted from the valence-band top, and moves with it from r²SCAN to HSE06.", "At a charge of −2, its 4 nearest S (at first 2.33 Å away) move about 0.1 Å inwards. At a charge of −1, with one unpaired electron, its 4 nearest S (at first 2.33 Å away) move about 0.1 Å inwards.", "At a charge of +2 it or the atoms near it can rearrange, but the best such structure that was found misses being stable by 0.68 eV where it comes nearest: one S atom nearby moves 2.8 Å, into the empty site, and then has 2 S at 2.11 to 2.31 Å.", "The following capture's numbers are only for information, and aren't settled, since a carrier has a wide orbital, which so small a cell confines. At a charge of −1 the defect can capture an electron from the conduction-band bottom, which frees 2.57 eV. The atoms then move, by 0.4 amu^½ Å in mass-weighted distance, and give 0.07 eV to phonons, so the emission peaks at 2.50 eV. Of that relaxation, 0.05 eV is the correction for the cell's size, mostly for the ions' polarisation beyond it. The motion and its forces are only those within the cell. They relax too little within the cell for the phonons' energy to be told from noise, but by a classical estimate the band is 0.14 eV wide at half its height at 300 K. As it came, that energy is 42 meV, for a Huang–Rhys factor of 1.6, which is only for information. The two states' parabolas cross 23.5 eV up, which is the classical barrier to capture without light. Any error in HSE06's gap passes into these energies.", "These further numbers aren't settled. By r²SCAN's own states, at +2, +1, 0, −1 and −2, (0/−1) lies 2.36 eV inside the valence band. A level so far inside a band says little of the defect, since one of its two states is then far from the lowest at its charge. A carrier in a wide orbital is counted from its band edge there, and moves with it from r²SCAN to HSE06. The energy of so spread a hole depends on the cell. At its one k-point, the perfect crystal's highest filled level lies 0.12 eV below the valence-band top.", "With the Fermi level at the conduction-band bottom, Cu on Zn's site and a distant vacancy of Cu together cost 0.8 eV less, so there this vacancy may turn into such a pair.", "These numbers aren't settled, and are only for information. With the Fermi level at the valence-band top, the formation energy came out at 2.37 eV or less at a charge of 0. A bound isn't a run's energy, but that of the next charge with a weakly bound carrier added.", "With the Fermi level at the valence-band top, the formation energy is 3.74 eV at a charge of +1. By these runs that charge is never stable, and in a larger cell the defect may not keep it.", "With the Fermi level less than 1.54 eV below the conduction-band bottom its energy is below zero, so it would form until it had pushed the Fermi level back.", "Only the nearest neighbours are listed, so longer bonds may be left out. HSE06 often makes so wide a gap too narrow, by a few tenths of an eV or, in the widest, by over 2 eV, so levels may lie further from one edge or both than is given, and one just inside the true gap may be missed. The edges' error also passes into the formation energies of charged states, and of those with a shallow or localised carrier."]}, "run_times": {"this_property": ["Our DFT code, r²SCAN single point (16 atoms, 36 k-points): 18 s on 4 vCPUs (Intel Xeon Platinum 8488C).", "Our DFT code, HSE06 single point with band energies (16 atoms, 36 k-points, bands at 3 k-points): 1.7 min on 16 vCPUs (AMD EPYC).", "Our DFT code, r²SCAN single point with band energies (16 atoms, 64 k-points, bands at 4 k-points): 24 s on 4 vCPUs (AMD EPYC).", "Our DFT code, r²SCAN DFPT Γ-point phonons, permittivity and Born charges with their ground state (16 atoms, 54 k-points, further k-points of its own for the field's response): 7.7 min on 4 vCPUs (Intel Xeon Platinum 8259CL).", "pydefect, finite-size charge corrections, 15 runs: 2 to 3 s each on 4 vCPUs (AMD EPYC), summing to 36 s.", "Its runs, timed or not, include those on the perfect crystal, and any on an element, but not those behind its hull of competing phases."]}}